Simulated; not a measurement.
{"subject": "Segregation of S in place of Sc to the coincidence interface of Al3Sc(111) with two sheets of graphene", "series": ["Guests in place of Sc at the coincidence interface of Al3Sc(111) with two sheets of graphene, in which the guest changes", "S in place of Sc at the interfaces of Al3Sc (L12), in which the other material or the faces that meet changes"], "method": "Plane-wave PAW r²SCAN+rVV10, at a cutoff of 390 eV, with no spin–orbit coupling, zero-point energy or entropy. The periodic cell has 136 sites and one guest for every 0.87 nm² of the interface, 10.0 Å from its images. Its size is fixed, and its second interface, whose atoms are held, is 15.6 Å away across the Al3Sc. The learned potential PET-MAD proposed forms at the interface from 33 starts. r²SCAN+rVV10 relaxed 4 of those forms, mostly the likeliest to be lowest. The perfect crystal, in a cell of 108 sites, was searched likewise. Throughout, the perfect crystal included, the guest replaces one Sc atom. It may prefer another sort of site, which isn't compared here. A guest beside a vacancy wasn't tried, and a large one may lie lower there. Nor was it tried on the sites of the C or inside that, where it may lie lower. Relaxations ran to 0.015 eV/Å, looser than the program's default, on 4 k-points with a Gaussian smearing of 0.25 eV. Each energy is a single point on 28 k-points, at a smearing of 0.15 eV, with a search for lower electronic states, extrapolated to no smearing. In those the program solves a few k-points and interpolates to the rest, which isn't its default, and the search's trials take a coarser mesh. The other cells' meshes are about as dense. The other methods are such single points on r²SCAN+rVV10's lowest structures, scaled to their own volume of Al3Sc: rev-vdW-DF2 (390 eV, lengths × 1.0035) and RPBE+D4 (390 eV, lengths × 0.9961). Neighbours are an element's atoms up to 1.25 times as far as its nearest. A segregation energy is a form's energy less that of the guest's lowest form in the perfect crystal, so a negative one means that the interface binds it. Whether the guest would dissolve or precipitate isn't tested.", "known_errors": "In our tests on 6 cases at interfaces, twice the area moved the lowest segregation energy by 0.04 eV on average (8% of the mean size, and at most 0.11 eV), and the change in the work of separation by 0.07 eV on average (8% of the mean size, and at most 0.18 eV). Harder searches on other potentials found a form over 0.05 eV lower, in the bulk or at the interface, in none of 20 random cases, and on the faces in 4 of 20. None of those tests had a compound wire or SiO2. ", "lab_check": "Too few measurements could be compared to pass or fail our segregation energies at interfaces. Against the only one, a loosely measured enthalpy at Al's interface with Al₂O₃, r²SCAN bound the guest too weakly, by 57% of the measured size.", "clean_interface": {"method": "r²SCAN+rVV10", "surface_cells_of_wire_and_partner": [3, 16], "angle_between_their_shortest_lattice_vectors_deg": 30.0, "wire_strain_percent": 0, "partner_principal_strains_percent": [1.8, 1.8], "wire_thickness_A": 15.6, "partner_thickness_A": 7.0, "wire_atoms_in_a_full_layer": 12, "wire_atoms_added_at_the_interface": 0, "wires_outer_layers": [{"atoms": 12, "spacing_from_the_partners_first_layer_A": 3.65}], "pairs_across_the_interface": {"Al-C": {"shortest_A": 3.61}, "Sc-C": {"shortest_A": 3.73}}, "work_of_separation_J_m2": 0.34, "work_of_parting_one_layer_within_the_wire_J_m2": 2.62, "found_by": "learned potentials' searches over translations and the number of the wire's formula units, with the lowest forms relaxed in r²SCAN+rVV10. The orientation and termination were chosen, and the interface was kept sharp."}, "in_the_perfect_crystal": [{"form": "in place of Sc", "r²SCAN+rVV10": {"site_without_the_guest": {"neighbours": "12 Al at a mean 2.89 Å", "Voronoi_volume_A3": 17.0}, "guest_off_that_site_A": 1.24, "guest_to_neighbours_A": {"Al": [2.34, 2.35, 2.35, 2.35], "Sc": [2.82]}, "guest_Voronoi_volume_A3": 16.4, "largest_move_of_the_host_A": 0.17, "guest_Bader_charge_e": -2.08}}], "at_the_interface": [{"form": "off its site, 1.2 Å from the plane, with one Sc site (the roomiest) left empty 3.6 Å away", "such_places_per_nm2": 1.16, "r²SCAN+rVV10": {"site_without_the_guest": {"neighbours": "9 Al at a mean 2.88 Å", "Voronoi_volume_A3": 20.9}, "guest_off_that_site_A": 3.56, "guest_to_neighbours_A": {"Al": [2.33, 2.33, 2.33], "Sc": [2.95, 3.25, 3.25], "C": [3.18, 3.18, 3.5, 3.5, 3.73, 3.74, 3.8, 3.8]}, "guest_Voronoi_volume_A3": 19.4, "largest_move_of_the_host_A": 0.68, "guest_Bader_charge_e": -1.74, "segregation_energy_eV": -2.08}}, {"form": "in place of Sc, 1.4 Å from the plane", "such_places_per_nm2": 1.16, "r²SCAN+rVV10": {"site_without_the_guest": {"neighbours": "9 Al at a mean 2.88 Å and 10 C at a mean 4.28 Å", "Voronoi_volume_A3": 20.9}, "guest_off_that_site_A": 1.33, "guest_to_neighbours_A": {"Al": [2.27, 2.27, 2.6]}, "guest_Voronoi_volume_A3": 22.0, "largest_move_of_the_host_A": 0.33, "guest_Bader_charge_e": -1.66, "segregation_energy_eV": -1.86}}, {"form": "in place of Sc, 1.4 Å from the plane", "such_places_per_nm2": 1.16, "r²SCAN+rVV10": {"site_without_the_guest": {"neighbours": "9 Al at a mean 2.88 Å and 10 C at a mean 4.28 Å", "Voronoi_volume_A3": 20.9}, "guest_off_that_site_A": 1.33, "guest_to_neighbours_A": {"Al": [2.27, 2.27, 2.6]}, "guest_Voronoi_volume_A3": 22.0, "largest_move_of_the_host_A": 0.33, "guest_Bader_charge_e": -1.66, "segregation_energy_eV": -1.86}}, {"form": "in place of Sc, 3.5 Å from the plane (the tightest site)", "such_places_per_nm2": 3.47, "r²SCAN+rVV10": {"site_without_the_guest": {"neighbours": "12 Al at a mean 2.92 Å", "Voronoi_volume_A3": 17.5}, "guest_off_that_site_A": 1.3, "guest_to_neighbours_A": {"Al": [2.33, 2.34, 2.5, 2.51], "Sc": [2.68]}, "guest_Voronoi_volume_A3": 17.1, "largest_move_of_the_host_A": 0.33, "guest_Bader_charge_e": -1.94, "segregation_energy_eV": -0.92}}], "lowest_form": {"segregation_energy_eV": {"r²SCAN+rVV10": -2.08, "rev-vdW-DF2": -1.65, "RPBE+D4": -1.49}, "agreement": "The methods agree on the sign. In r²SCAN+rVV10, rev-vdW-DF2 and RPBE+D4 the interface binds the guest. They span 0.59 eV, or 28% of the largest."}, "cohesion": {"method": "The cell is parted between its two materials by 13 Å of vacuum, with a dipole correction, and relaxed. The change in the work of separation is the guest's energy on the faces less that in its lowest form at the interface (Rice and Wang's measure), so a positive one strengthens it and a negative one embrittles it. This is ideal brittle parting, with no plasticity, and it matters only as far as the guest gathers there. r²SCAN+rVV10 relaxed 2 of the potential's forms on the faces. The two materials stay joined at the cell's second interface.", "lab_check": "This sort missed its lab check, of the sign of a guest's effect on adhesion. With the guest in the lowest form that counted on either face, r²SCAN (in some cases r²SCAN+rVV10) had the right sign in 12 of 13 cases where it lowers a measured adhesion, and in 6 of 11 where it raises one (3 of 11 before we found values on oxides' faces unsound, and stopped counting them). With the guest kept on the wire's face those were 9 of 13 and 9 of 11. Most of the measurements are loose, and a bare face can be far more reactive than a real one.", "with_the_guest_on_the_face_of_the_wire": {"form": "0.7 Å beyond the outermost plane of the face of Al3Sc, with one Sc site left empty 3.6 Å away", "r²SCAN+rVV10": {"site_without_the_guest": {"neighbours": "9 Al at a mean 2.87 Å"}, "guest_off_that_site_A": 3.6, "guest_to_neighbours_A": {"Al": [2.35, 2.36, 2.36], "Sc": [3.14, 3.32, 3.32]}, "largest_move_of_the_host_A": 0.64, "guest_Bader_charge_e": -1.7, "change_in_work_function_eV": -0.23, "segregation_energy_eV": -2.14}, "change_in_work_of_separation_eV_per_guest": {"r²SCAN+rVV10": -0.06, "rev-vdW-DF2": -0.09, "RPBE+D4": -0.04}, "at_this_coverage": {"r²SCAN+rVV10": {"J_m2": -0.01, "percent_of_the_clean_work": -3.3}}, "agreement": "In r²SCAN+rVV10 and rev-vdW-DF2 it lowers the work of this parting, which may not be the easiest. In RPBE+D4 the value is within 0.05 eV of zero. They span 0.05 eV, or 56% of the largest."}, "with_the_guest_on_the_face_of_the_other_material": "No form there counted, so there's no value, though that parting may be the easier one."}, "structure": {"about": "The lowest form at the interface, relaxed in r²SCAN+rVV10, in Å, from the guest outwards. The interface is normal to z.", "cell": [[8.655, 4.997, 0.0], [-8.655, 4.997, 0.0], [0.0, 0.0, 22.606]], "atoms": "S 0.00 0.00 0.00; Al 1.87 1.08 -0.86; Al -1.99 0.92 -0.79; Al -0.20 -2.18 -0.80; Sc -0.11 -0.06 -2.95; C 0.67 -0.44 3.08; C -0.05 0.81 3.08; Sc -0.11 3.17 -0.70; Sc 2.70 -1.68 -0.71; C -0.05 -1.69 3.07; C -1.49 0.81 3.07; C 2.11 -0.44 3.05; C 0.67 2.06 3.05; C -1.49 -1.69 3.05; C -2.21 -0.44 3.05; Al 1.32 2.47 -3.10; Al 2.80 -0.09 -3.10; Al -1.57 2.42 -3.06; Al 1.31 -2.57 -3.06; C 2.84 0.81 3.04; C 2.12 2.06 3.04; Al -3.06 -0.14 -2.99; Al -1.66 -2.58 -2.99; C 0.67 -2.94 3.05; C -2.21 2.06 3.05; C 2.84 -1.69 3.03; C -0.05 3.31 3.03; Al 4.40 0.82 -0.67; Al -4.57 0.83 -0.62; C 2.11 -2.94 3.04; C -1.49 3.31 3.04; C -2.21 -2.94 3.05; C -3.65 -0.44 3.05; C -0.05 -4.19 3.04; C -3.66 2.06 3.04; C 4.28 0.81 3.04; C 2.84 3.31 3.04; C -4.38 0.81 3.04; C 4.28 -1.69 3.03; C 0.67 4.56 3.03; C -4.38 -1.69 3.04; Al -0.13 1.56 -5.41; Al 1.29 -0.91 -5.42; Al 4.19 2.42 -2.97; Al -1.56 -0.91 -5.39; Al 5.59 -1.68 -0.53; Al -4.44 2.39 -3.01; C 5.00 -0.44 3.04; Al -5.75 -1.60 -0.67; C 5.00 2.06 3.04; Sc 2.76 1.59 -5.44; Sc -3.03 1.59 -5.42; Sc -0.14 -3.42 -5.42; C -0.13 0.74 6.37; C -0.85 -0.51 6.38; Sc 5.65 -0.11 -3.17; C 1.32 0.74 6.37; C -0.13 -1.76 6.37; C -5.82 0.81 3.04; C 2.04 -0.51 6.36; Sc -5.93 -0.05 -3.17; C 1.32 -1.76 6.36; C -0.85 1.99 6.38; C -2.29 -0.51 6.38; Al 1.31 4.09 -5.47; Al 4.20 -0.91 -5.47; Al -1.56 4.08 -5.45; C 2.04 1.99 6.38; Al 2.75 -3.40 -5.45; C -2.29 1.99 6.38; C -3.01 0.74 6.38; Al -4.46 -0.91 -5.44; C -0.85 -3.01 6.38; C 6.44 -0.44 3.04; C -0.13 3.24 6.38; Al 7.10 0.63 -0.63; C -6.54 -0.44 3.04; C 3.48 -0.51 6.36; C -3.01 -1.76 6.38; C 1.32 3.24 6.38; C 2.04 -3.01 6.36; Al -7.32 0.68 -0.53; C -2.29 -3.01 6.38; C 3.48 1.99 6.38; C 4.20 0.74 6.37; C -0.13 -4.26 6.38; C -3.01 3.24 6.37; C -4.45 0.74 6.37; C 4.20 -1.76 6.36; C 7.16 0.81 3.04; C -0.85 4.49 6.38; Al 1.31 0.75 -7.79; Al -0.13 -1.75 -7.78; Al -1.58 0.75 -7.78; C -4.45 -1.76 6.38; Al 5.64 1.58 -5.44; C -5.18 -0.51 6.38; C -5.18 1.99 6.36; Sc -0.13 3.24 -7.79; Sc 2.75 -1.74 -7.79; Sc -3.01 -1.75 -7.78; C 5.64 0.74 6.38; Al 2.75 3.25 -7.81; Al 4.19 0.75 -7.81; Al -3.01 3.24 -7.81; Al 1.30 -4.24 -7.81; Al -4.46 0.75 -7.80; C 6.37 -0.51 6.37; Al 8.51 -0.04 -3.00; C -6.62 -0.51 6.37; C -7.34 0.74 6.37; Al -0.13 1.60 9.98; Sc -0.13 -0.09 -10.11; Al 1.34 -0.94 9.99; Al -1.59 -0.94 9.98; Al 2.75 -0.12 -10.19; Al 1.29 2.42 -10.19; Al 7.09 0.75 -7.80; Al -1.55 2.42 -10.19; Al 1.33 -2.57 -10.18; Sc 2.76 1.57 10.12; Al -3.01 -0.12 -10.18; Al -1.59 -2.57 -10.18; Sc -3.01 1.57 10.12; Sc -0.13 -3.42 10.12; Al 1.29 4.05 9.98; Al 4.17 -0.94 9.99; Al -1.54 4.06 9.98; Al 2.76 -3.39 9.99; Al -4.43 -0.94 9.98; Al 4.22 2.43 -10.19; Al -0.13 4.88 -10.19; Al 4.18 -2.57 -10.18; Al 5.65 1.60 9.98; Sc 5.64 -0.09 -10.14; Sc -5.90 -0.09 -10.14"}, "run_times": ["r²SCAN+rVV10 stresses of the perfect crystal, for its lattice, in the DFT code (4 atoms): 7 s on 16 vCPUs (AMD EPYC).", "relaxations with the learned potential PET-MAD, which propose the guest's sites, 3 runs (108 to 136 atoms): 82 to 245 s each on 16 vCPUs (AMD EPYC, Intel Xeon).", "r²SCAN+rVV10 relaxation, 12 runs (108 to 136 atoms): 70 to 1,904 s each on 8 vCPUs (AMD EPYC, Intel Xeon).", "r²SCAN+rVV10 single point, with a search for lower electronic states, in the DFT code, 2 runs (108 atoms): 335 to 360 s each on 8 vCPUs (AMD EPYC, Intel Xeon).", "rev-vdW-DF2 stresses of the perfect crystal, for its lattice, in the DFT code (4 atoms): 7 s on 16 vCPUs (AMD EPYC).", "rev-vdW-DF2 single point, with a search for lower electronic states, in the DFT code, 2 runs (108 atoms): 227 to 263 s each on 8 vCPUs (Intel Xeon).", "RPBE+D4 stresses of the perfect crystal, for its lattice, in the DFT code (4 atoms): 8 s on 16 vCPUs (AMD EPYC).", "RPBE+D4 single point, with a search for lower electronic states, in the DFT code, 2 runs (108 atoms): 75 to 106 s each on 8 vCPUs (AMD EPYC).", "r²SCAN+rVV10 single point, with a search for lower electronic states, in the DFT code, 2 runs (136 atoms): 21 to 27 s each on one H200.", "r²SCAN+rVV10 single point, with a search for lower electronic states, in the DFT code, 6 runs (136 atoms): 201 to 331 s each on 16 vCPUs (Intel Xeon).", "rev-vdW-DF2 single point, with a search for lower electronic states, in the DFT code, 2 runs (136 atoms): 169 to 187 s each on 16 vCPUs (AMD EPYC, Intel Xeon).", "rev-vdW-DF2 single point, with a search for lower electronic states, in the DFT code, 2 runs (136 atoms): 15 to 18 s each on one H200.", "RPBE+D4 single point, with a search for lower electronic states, in the DFT code, 2 runs (136 atoms): 185 to 187 s each on 16 vCPUs (Intel Xeon).", "RPBE+D4 single point, with a search for lower electronic states, in the DFT code, 2 runs (136 atoms): 15 to 17 s each on one H200."]}